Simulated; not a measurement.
{"formula": "ErPtSb", "space_group": "F-43m", "property": "Mössbauer parameters", "of": {"nucleus": "121Sb"}, "method": {"name": "r²SCAN", "program": "our DFT code", "known_error": "In our tests its isomer shifts missed 16 measured ones by 0.5 mm/s on average, and its quadrupole couplings missed 83 measured ones of various elements, three of them Sb's, by 10% in the median."}, "notes": ["The parameters are for atoms at rest. Velocities are for the γ ray of 37.13 keV.", "The isomer shift is against InSb, from the density at the nucleus by a straight line that is fitted to the measured shifts of 16 sites. In our tests that line put InSb itself at +0.47 mm/s, and not at zero. How well it ranks similar crystals hasn't been tested. Any hyperfine field from the 4f moments of Er is left out.", "The values leave out spin–orbit coupling.", "The remaining notes are on the crystal's structure and ground state.", "Er is calculated as trivalent, with its 4f electrons held in the core, so their moment and levels are left out. Its PAW file is pslibrary's, regenerated with an added f projector that was set by agreement with VASP.", "The ground state's band edges weren't searched for again with spin–orbit coupling, so its gap with that may be too wide. The ground state's two gaps alone don't show whether spin–orbit coupling has inverted the bands.", "With spin–orbit coupling a gap in r²SCAN is usually too narrow, unless the bands are inverted, so it needn't be nearer the real one than the gap without.", "The ground state's values with spin–orbit coupling are our DFT code's without it, plus the changes that VASP finds in r²SCAN, since our DFT code can't add it with our PAW files that hold 4f electrons in the core."], "caution": "The crystal's structure or ground state is in some doubt; see the notes after the results.", "structure": {"cell": {"a": 6.53}, "sites": [["Er", "4a", 0, 0, 0], ["Pt", "4c", 0.25, 0.25, 0.25], ["Sb", "4b", 0.5, 0.5, 0.5]], "relaxed_in": "r²SCAN", "starting_structure": "a calculated one from the Materials Project"}, "values": {"sites": {"Sb": {"isomer_shift_mm_per_s": 1.65, "quadrupole_coupling_mm_per_s": 0}}}, "ground_state": {"method": "r²SCAN", "program": "our DFT code", "energy_above_hull_meV_per_atom": 0, "magnetic_order_without_4f_moments": "none"}, "notes_on_the_results": {"notes": ["By Löwdin's projections, Sb's valence shell holds 1.54 s and 3.68 p electrons. These counts move charge from anions to cations, so they compare only between sites with like neighbours, and to about 0.03 electron. In a few test crystals an s electron was worth about −19 mm/s of shift, and a p electron +1.", "The remaining notes are on the crystal's structure and ground state.", "Without spin–orbit coupling, a narrow gap in r²SCAN of a compound of Sb, Te, Hg or Tl can be too wide as well as too narrow."]}, "run_times": {"this_property": ["Our DFT code, r²SCAN single point with electric field gradients (3 atoms, 8×8×8 k-mesh): 5 s on 4 vCPUs (AMD EPYC).", "Our DFT code, r²SCAN single point (3 atoms, 8×8×8 k-mesh): 4 s on 4 vCPUs (AMD EPYC).", "Together these used 36 vCPU-seconds."]}}